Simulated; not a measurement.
{"formula": "ZnTa2O6", "space_group": "Pbcn", "property": "point defect", "of": {"defect": "Cl on O's site", "site": ["O", "8d", 0.2187, 0.4646, 0.5719]}, "method": {"name": "HSE06 supercell at one k-point, with the atoms held where r²SCAN left them after a search in PBEsol, and corrected for its size", "program": "VASP 6.6.1, with our DFT code for the band gap and the permittivities, and pydefect 0.10.1 for the correction", "known_error": "Twenty donors' levels were 0.13 eV from measured ones on average, but the eight deeper than 0.1 eV were 0.3 off and the worst 1.2."}, "notes": ["Charges from +1 to −1 were calculated, in a supercell of 144 atoms whose images lie 10.1 Å apart. There, at one mean-value k-point, away from Γ, VASP relaxed twelve defect structures with PBEsol, and then, with r²SCAN, the best at each charge that the defect held. A relaxation stops, often at its first step in the second functional, once it is predicted to gain under 4 meV more in the first or 8 meV in the second, and that gain is counted. One that runs out of steps may have up to 50 meV left. The size correction (after Kumagai and Oba) uses a static permittivity of 27 to 52 by axis. Of three sites it is on the one that is lowest at a charge of +1, by 0.12 and 0.34 eV in PBEsol. Its other charges were started only there, and on another site its levels may differ.", "Only the nearest neighbours are listed, so longer bonds may be left out.", "In such a compound of Ta, HSE06's gap may be too wide as well as too narrow, and the levels' depths err with it.", "The remaining notes are on the crystal's structure and ground state.", "In a wide-gap oxide of Ti, V, Nb, Ta, Mo or W, the gap in r²SCAN is typically 0 to 15% below the measured edge of absorption, by our tests."], "caution": "Some of these results are doubtful; see the notes after them.", "values": {"host_band_gap_eV": 4.65, "stable_charges": [1, 0], "further_charges_may_be_stable": true, "transition_levels": [{"charges": "+1/0", "above_valence_band_eV": null, "below_conduction_band_eV": null}]}, "structure": {"cell": {"a": 4.707, "b": 17.119, "c": 5.059}, "sites": [["Zn", "4c", 0, 0.1022, 0.25], ["Ta", "4c", 0, 0.444, 0.25], ["Ta", "4c", 0, 0.7802, 0.25], ["O", "8d", 0.2187, 0.4646, 0.5719], ["O", "8d", 0.2299, 0.1286, 0.5987], ["O", "8d", 0.239, 0.2106, 0.0738]], "relaxed_in": "r²SCAN", "starting_structure": "a measured one from the Crystallography Open Database"}, "ground_state": {"method": "r²SCAN", "program": "our DFT code", "energy_above_hull_meV_per_atom": 0, "magnetic_order": "none"}, "notes_on_the_results": {"notes": ["VASP then ran HSE06 on two of the defect's structures and on the perfect cell, with the atoms held. Those are the states that were stable in r²SCAN or might become so, and the hybrid hasn't tested any other charge. The valence-band top is the perfect cell's highest level, moved by r²SCAN's step from its k-point to the true top, and the gap of 4.7 eV is HSE06's by our DFT code. These values leave out spin–orbit coupling, which narrows the ground state's gap by 0.09 eV.", "A carrier is widely spread in the hybrid. In so small a cell its exchange with itself and the size correction then make its level too deep, so that isn't settled.", "As the Fermi level rises through the gap, the defect's charge goes from +1 to 0. (+1/0) isn't settled, and came out 4.56 eV above the valence-band top and 0.09 eV below the conduction-band bottom. No negative state was found to be stable in the gap (but no starting structure put a second electron into the first one's distortion).", "Counting from the valence-band top, the study from r²SCAN's energies, in the same gap, has (+1/0) at 4.37 eV. That study's energy at a charge of 0 isn't plain r²SCAN's, whose self-interaction tends to spread a carrier. The trapped electron's energy is taken from its orbital, as calculated in the same structure without that carrier. Not all of that study's levels are settled.", "At a charge of +1, it has 1 Zn at 2.23 Å and 2 Ta at 2.44 to 2.51 Å, where O had 2 Ta at 1.96 to 2.08 Å and 1 Zn at 1.97 Å, and lies 0.4 Å off the site. At a charge of 0, with one unpaired electron and 57% of the atoms' spin on three Ta, it has 1 Zn at 2.23 Å and 2 Ta at 2.47 to 2.50 Å, where O had 2 Ta at 1.96 to 2.08 Å and 1 Zn at 1.97 Å, and lies 0.4 Å off the site.", "At a charge of 0 a carrier has a wide orbital, which in so small a cell gains up to 0.08 eV too much by exchange with itself, so it may be bound that much less.", "At a charge of −1 the extra electrons spread widely from each of the search's usual starting structures that settled in PBEsol, whose conduction band lies too low. A DX centre isn't ruled out."]}, "run_times": {"this_property": ["Our DFT code, r²SCAN single point (36 atoms, 24 k-points): 17 s on 4 vCPUs (AMD EPYC).", "Our DFT code, HSE06 single point with band energies (36 atoms, 18 k-points, bands at 5 k-points): 3.6 min on 16 vCPUs (AMD EPYC).", "Our DFT code, r²SCAN single point with band energies (36 atoms, 50 k-points, bands at 4 k-points): 11 s on 16 vCPUs (AMD EPYC).", "Our DFT code, r²SCAN DFPT Γ-point phonons, permittivity and Born charges with their ground state (36 atoms, 24 k-points, further k-points of its own for the field's response): 2.3 min on 16 vCPUs (AMD EPYC).", "pydefect, finite-size charge corrections, 16 runs: 3 to 8 s each on 4 vCPUs (AMD EPYC), summing to 58 s.", "Its runs, timed or not, include those on the perfect crystal, and the semilocal search for the defect's structures."]}}